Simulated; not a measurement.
{"formula": "Ga2TeSeS", "space_group": "Cc", "property": "band gap", "method": {"name": "HSE06, without phonons or spin–orbit coupling, but for the values that name the coupling", "program": "dft", "known_error": "In our tests on 150 semiconductors to which it gave 1 to 4 eV, HSE06 missed the measured gap by 0.3 eV on average, and was up to about 1 eV too narrow in ionic ones."}, "notes": ["HSE06's band edges were sought on its k-mesh, at points where the ground state's bands lie at or near their edges, and where its own levels pointed to a narrower gap. So a place that symmetry doesn't fix is usually taken from those bands, and is only rough.", "The change that spin–orbit coupling makes to the gap is from HSE06 made self-consistent with it.", "Coordinates of k are in the reciprocal axes of the conventional cell."], "values": {"band_gap_eV": 1.13, "gap_type": "indirect, but nearly direct", "valence_top_at": "near k = (0, 0.19, 0)", "conduction_bottom_at": "Γ", "least_direct_gap_eV": 1.14, "least_direct_gap_at": "Γ", "band_gap_with_spin_orbit_eV": 1.09, "gap_type_with_spin_orbit": "indirect", "least_direct_gap_with_spin_orbit_eV": 1.12}, "structure": {"cell": {"a": 11.763, "b": 6.815, "c": 7.263, "beta": 119.81}, "sites": [["Ga", "4a", 0, 0.0786, 0], ["Ga", "4a", 0.1585, 0.4209, 0.4752], ["Te", "4a", 0.2207, 0.0904, 0.6556], ["Se", "4a", 0.366, 0.3959, 0.1117], ["S", "4a", 0.0358, 0.4128, 0.103]], "relaxed_in": "r²SCAN+rVV10", "starting_structure": "a calculated one from the Open Quantum Materials Database"}, "ground_state": {"method": "r²SCAN+rVV10", "program": "dft", "energy_above_hull_meV_per_atom": 62, "band_gap_eV": 0.73, "band_gap_with_spin_orbit_eV": 0.7, "magnetic_order": "none"}, "notes_on_the_results": {"notes": ["At their nearest, the two edges' k-points lie 0.17 Å⁻¹ apart."]}, "run_times": {"this_property": ["HSE06 single point with band energies, 2 runs (10 atoms): 16 s (16 k-points, bands at 1 k-point) and 66 s (60 k-points, bands at 6 k-points) on 16 vCPUs (Intel Xeon).", "HSE06+SOC single point with band energies (10 atoms, 16 k-points, bands at 1 k-point): 1.8 min on 16 vCPUs (Intel Xeon).", "Together these used 51 vCPU-minutes."]}}